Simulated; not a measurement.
{"layers_of": "NO", "formula": "NO", "series": "Only the coverage changes.", "face": "Rh(111)", "about": "Part of a network of reactions for the thermal atomic layer deposition of Rh on itself. The slab was cut from the crystal at rev-vdW-DF2's lattice (a = 3.811 Å), and is 6.6 Å thick, with its lowest 50% of atoms held. In rev-vdW-DF2's tests of this slab with Cl, CO and an adatom, a finer k-mesh than the energies' moved an energy of adsorption by up to 0.01 eV (0.6%), a wider cell (where the site was the same) by 0.04 eV (2.1%), and more held layers by 0.06 eV (3.0%), where the percentages are of those energies' mean size. The clean slab has no moment in rev-vdW-DF2, but r²SCAN+rVV10 has a magnetic state that is 3 meV an atom lower, which isn't used.", "method": "Plane-wave PAW DFT in our DFT code. rev-vdW-DF2 made the structures and vibrations, from starts that learned potentials proposed, and r²SCAN+rVV10, optB88-vdW and RPBE are single points on those structures. optB88-vdW is close kin to rev-vdW-DF2, so their agreement shows little. RPBE has no dispersion, so it binds large fragments too weakly, to the slab and to each other. A star marks what is adsorbed. Energies are electronic, with no zero-point energy unless they say so. PET-MAD ran with D3 dispersion. The slab is Rh64, with its lowest 32 atoms held, in a cell of 1.01 nm² by 22.5 Å, with a dipole correction. Its k-mesh is 2×2 shifted for structures and 3×3 shifted for energies, which are extrapolated from a Gaussian smearing of 0.2 eV. Each energy had a search for lower electronic states. rev-vdW-DF2's also tested for a magnet, and the other methods have spin only where it found one. Each layer is the lowest that was found with every copy whole and touching the slab, and with no atom of the slab over about 1.8 Å from its site. It has to repeat with the cell, so an order that doesn't fit is missed. Copies may not come within bonding distance, of about 1.25 single bonds, except by metal, Si or B atoms, or as bare P. Nothing here tests a layer against breaking up, or against a compound of the film.", "known_errors": ["Against 9 binding energies of H, O and small molecules on Ru, Rh and Ir, derived from measurements, the mean absolute error was 0.33 eV (29% of the mean size) in rev-vdW-DF2, 0.49 (43%) in r²SCAN+rVV10, 0.33 (29%) in optB88-vdW and 0.29 (25%) in RPBE. In rev-vdW-DF2, all of them were too strong. RPBE's error is mostly that of NH₃ and two alkanes, which it binds too weakly or not at all. In rev-vdW-DF2, 7 differences between them of over 0.2 eV (0.61 on average) were 25% off, and 100% had the right sign. So rev-vdW-DF2 missed our pass mark (0.2 eV and 25%, with differences under 50% off and 85% right in sign). Trends between faces are barely tested. No measured case had a halogen, a precursor or a large ligand, or was on Mo or a compound.", "Against the 7 densest layers seen in vacuum on Ru and Rh, the mean absolute error was 0.10 of a layer (17% of the mean size) in rev-vdW-DF2, 0.14 (23%) in r²SCAN+rVV10, 0.10 (17%) in optB88-vdW and 0.08 (14%) in RPBE. Ours end where one more molecule binds by under 30 kT, partly at assumed temperatures, and Cl's and Br's were 56% and 31% too dense in rev-vdW-DF2, though slow sticking may limit the measured ones. Against 2 measured falls of binding with coverage on Ru, the mean absolute error was 0.18 eV (41% of the mean size) in rev-vdW-DF2, 0.15 (34%) in r²SCAN+rVV10, 0.18 (40%) in optB88-vdW and 0.07 (16%) in RPBE. So rev-vdW-DF2 met our pass mark (20% in the layers, and 0.2 eV and 50% in the falls). No measured case was of a large ligand, or on Mo or a compound.", "For 42 random fragments and faces, a search twice as long from another seed differed by 0.010 eV a copy on average over 216 counts (4% of their mean change with coverage), and 0.24 at worst, where no atom of the slab had moved by over 0.8 Å. Where one had, it was 0.037 eV a copy on average over 69 counts (11% of their mean change with coverage), and 0.23 at worst.", "In 54 random cases with no spin in the narrower cells, VASP's r²SCAN+rVV10 gave the changes in a copy's mean energy with coverage within 0.011 eV of this program's on average (2.4% of their mean size), and 0.05 eV at worst."], "search": "At each count the learned potential PET-MAD began 64 to 96 relaxations, of ordered and random arrangements and of changes to the lowest. Another learned potential also ranked the lowest, with short anneals. DFT relaxed up to 4 of each count, and a lower one may exist.", "reaction": "NO(g) → NO*", "how_to_read": "A further copy's energy is the mean for those added since the row before. Structures have z from the clean slab's highest atom. Only the last listed copy vibrates, with everything else still, and it needn't be a typical one.", "clean_face_in_rev-vdW-DF2": {"sides_Å": [[10.78, 0.0], [-5.39, 9.34]], "repeats_of_its_smallest_cell": 16, "work_function_eV": 5.43, "highest_atoms_Å": "Rh -0.01 0.00 -2.17; Rh -1.35 2.34 -2.17; Rh -2.70 4.67 -2.17; Rh -4.05 7.00 -2.17; Rh 2.69 0.00 -2.17; Rh 1.34 2.34 -2.17; Rh -0.01 4.67 -2.17; Rh -1.35 7.01 -2.17; Rh 5.38 0.00 -2.17; Rh 4.04 2.34 -2.17; Rh 2.69 4.67 -2.17; Rh 1.34 7.01 -2.17; Rh 8.08 0.00 -2.17; Rh 6.73 2.34 -2.17; Rh 5.38 4.67 -2.17; Rh 4.04 7.01 -2.17; Rh -0.01 1.56 0.00; Rh -1.35 3.89 0.00; Rh -2.70 6.23 0.00; Rh -4.05 8.56 0.00; Rh 2.69 1.56 0.00; Rh 1.34 3.89 0.00; Rh -0.01 6.23 0.00; Rh -1.36 8.56 0.00; Rh 5.38 1.56 0.00; Rh 4.04 3.89 0.00; Rh 2.69 6.23 0.00; Rh 1.34 8.56 0.00; Rh 8.08 1.56 0.00; Rh 6.73 3.89 0.00; Rh 5.38 6.23 0.00; Rh 4.03 8.56 0.00"}, "layers": [{"copies": 1, "per_nm²": 1.0, "each_further_copy_eV": {"rev-vdW-DF2": -2.68, "r²SCAN+rVV10": -2.76, "optB88-vdW": -2.6, "RPBE": -2.01, "range": "0.75 eV, 30% of their mean size (0.16 eV without RPBE)", "signs": "agree"}, "in_rev-vdW-DF2": {"copies_by_their_bonds": {"N to 3 Rh": 1}, "bonds_to_the_slab_Å": {"N–Rh": "2.02"}, "mean_bader_charge_e": -0.48, "work_function_eV": 5.64, "largest_move_of_a_slab_atom_Å": 0.1, "the_last_copy's_wavenumbers_cm-1": "157 158 338 410 411 1485", "structure_Å": "N -4.04 7.00 1.34; O -4.05 7.01 2.55"}}, {"copies": 4, "per_nm²": 4.0, "each_further_copy_eV": {"rev-vdW-DF2": -2.64, "r²SCAN+rVV10": -2.7, "optB88-vdW": -2.56, "RPBE": -1.96, "range": "0.74 eV, 30% of their mean size (0.14 eV without RPBE)", "signs": "agree"}, "mean_of_all_copies_eV": {"rev-vdW-DF2": -2.65, "r²SCAN+rVV10": -2.72, "optB88-vdW": -2.57, "RPBE": -1.98}, "in_rev-vdW-DF2": {"copies_by_their_bonds": {"N to 3 Rh": 4}, "bonds_to_the_slab_Å": {"N–Rh": "2.01 to 2.06"}, "to_the_nearest_other_copy_Å": "3.22 to 4.55", "mean_bader_charge_e": -0.44, "work_function_eV": 6.09, "largest_move_of_a_slab_atom_Å": 0.15, "the_last_copy's_wavenumbers_cm-1": "154 156 337 399 411 1500", "structure_Å": "N 2.75 9.36 1.41; O 2.80 9.40 2.61; N 8.07 4.68 1.36; O 8.08 4.68 2.56; N -0.05 7.76 1.44; O -0.10 7.73 2.64; N 1.36 2.34 1.35; O 1.34 2.34 2.56"}}, {"copies": 6, "per_nm²": 6.0, "each_further_copy_eV": {"rev-vdW-DF2": -2.57, "r²SCAN+rVV10": -2.62, "optB88-vdW": -2.5, "RPBE": -1.88, "range": "0.74 eV, 31% of their mean size (0.12 eV without RPBE)", "signs": "agree"}, "mean_of_all_copies_eV": {"rev-vdW-DF2": -2.62, "r²SCAN+rVV10": -2.68, "optB88-vdW": -2.55, "RPBE": -1.94}, "in_rev-vdW-DF2": {"copies_by_their_bonds": {"N to 3 Rh": 6}, "bonds_to_the_slab_Å": {"N–Rh": "2.01 to 2.07"}, "to_the_nearest_other_copy_Å": "3.20 to 3.21", "mean_bader_charge_e": -0.41, "work_function_eV": 6.28, "largest_move_of_a_slab_atom_Å": 0.17, "the_last_copy's_wavenumbers_cm-1": "151 155 334 404 427 1524", "structure_Å": "N 5.43 3.14 1.49; O 5.49 3.18 2.69; N 0.00 9.27 1.42; O -0.02 9.20 2.62; N -1.35 2.28 1.42; O -1.37 2.22 2.62; N 2.62 4.71 1.43; O 2.56 4.74 2.63; N -1.30 5.48 1.48; O -1.25 5.52 2.67; N 6.68 7.04 1.42; O 6.62 7.05 2.62"}}, {"copies": 8, "per_nm²": 7.9, "each_further_copy_eV": {"rev-vdW-DF2": -2.52, "r²SCAN+rVV10": -2.56, "optB88-vdW": -2.46, "RPBE": -1.82, "range": "0.74 eV, 32% of their mean size (0.10 eV without RPBE)", "signs": "agree"}, "mean_of_all_copies_eV": {"rev-vdW-DF2": -2.6, "r²SCAN+rVV10": -2.65, "optB88-vdW": -2.53, "RPBE": -1.91}, "in_rev-vdW-DF2": {"copies_by_their_bonds": {"N to 3 Rh": 8}, "bonds_to_the_slab_Å": {"N–Rh": "2.00 to 2.07"}, "to_the_nearest_other_copy_Å": "3.18", "mean_bader_charge_e": -0.4, "work_function_eV": 6.42, "largest_move_of_a_slab_atom_Å": 0.17, "the_last_copy's_wavenumbers_cm-1": "145 146 333 422 427 1540", "structure_Å": "N -4.12 6.96 1.48; O -4.19 6.92 2.68; N -1.42 2.30 1.48; O -1.49 2.25 2.68; N 2.62 4.63 1.48; O 2.55 4.58 2.68; N -0.07 9.30 1.48; O -0.14 9.25 2.68; N 2.74 7.82 1.50; O 2.81 7.86 2.69; N 5.44 3.15 1.50; O 5.51 3.19 2.69; N 1.40 0.82 1.50; O 1.46 0.86 2.69; N -1.30 5.48 1.50; O -1.23 5.53 2.69"}}, {"copies": 10, "per_nm²": 9.9, "each_further_copy_eV": {"rev-vdW-DF2": -1.89, "r²SCAN+rVV10": -1.97, "optB88-vdW": -1.82, "RPBE": -0.95, "range": "1.02 eV, 62% of their mean size (0.15 eV without RPBE)", "signs": "agree"}, "mean_of_all_copies_eV": {"rev-vdW-DF2": -2.45, "r²SCAN+rVV10": -2.52, "optB88-vdW": -2.39, "RPBE": -1.72}, "in_rev-vdW-DF2": {"copies_by_their_bonds": {"N to 3 Rh": 10}, "bonds_to_the_slab_Å": {"N–Rh": "1.97 to 2.32"}, "to_the_nearest_other_copy_Å": "2.79 to 3.10", "mean_bader_charge_e": -0.38, "work_function_eV": 6.42, "largest_move_of_a_slab_atom_Å": 0.24, "the_last_copy's_wavenumbers_cm-1": "176 178 360 469 476 1555", "structure_Å": "N 1.22 0.68 1.51; O 1.21 0.67 2.71; N -1.51 5.39 1.52; O -1.53 5.39 2.71; N 5.77 2.99 1.53; O 5.83 3.03 2.72; N 2.77 8.13 1.52; O 2.83 8.17 2.71; N -0.10 9.27 1.50; O -0.17 9.22 2.69; N 9.34 2.28 1.48; O 9.25 2.23 2.67; N 1.28 5.48 1.53; O 1.26 5.49 2.72; N 2.70 3.04 1.52; O 2.71 3.02 2.72; N 4.19 5.52 1.53; O 4.22 5.53 2.72; N 6.75 7.01 1.48; O 6.75 7.01 2.67"}}, {"copies": 12, "per_nm²": 11.9, "each_further_copy_eV": {"rev-vdW-DF2": -1.61, "r²SCAN+rVV10": -1.61, "optB88-vdW": -1.58, "RPBE": -0.86, "range": "0.75 eV, 53% of their mean size (0.03 eV without RPBE)", "signs": "agree"}, "mean_of_all_copies_eV": {"rev-vdW-DF2": -2.31, "r²SCAN+rVV10": -2.37, "optB88-vdW": -2.25, "RPBE": -1.58}, "in_rev-vdW-DF2": {"copies_by_their_bonds": {"N to 3 Rh": 8, "N to 1 Rh": 4}, "bonds_to_the_slab_Å": {"N–Rh": "1.77 to 2.07"}, "to_the_nearest_other_copy_Å": "3.11 to 3.15", "mean_bader_charge_e": -0.34, "work_function_eV": 5.91, "largest_move_of_a_slab_atom_Å": 0.25, "the_last_copy_is_bonded": "N to 3 Rh", "the_last_copy's_wavenumbers_cm-1": "174 178 343 461 470 1491", "structure_Å": "N 9.43 2.34 1.44; O 9.43 2.33 2.64; N -1.34 8.56 2.02; O -1.34 8.55 3.17; N 6.74 3.89 2.02; O 6.74 3.89 3.17; N 4.04 5.44 1.44; O 4.04 5.45 2.64; N -1.35 5.44 1.44; O -1.35 5.45 2.64; N 1.35 0.78 1.44; O 1.35 0.78 2.64; N 6.73 7.00 1.44; O 6.74 7.00 2.64; N 1.35 3.89 2.02; O 1.34 3.89 3.17; N 1.34 7.00 1.44; O 1.35 7.00 2.64; N 4.04 2.34 1.44; O 4.04 2.33 2.64; N 4.04 8.56 2.02; O 4.04 8.56 3.17; N 6.74 0.78 1.44; O 6.74 0.78 2.64"}}, {"copies": 13, "per_nm²": 12.9, "each_further_copy_eV": {"rev-vdW-DF2": -1.43, "r²SCAN+rVV10": -1.63, "optB88-vdW": -1.25, "RPBE": 0.21, "range": "1.84 eV, 163% of their mean size (0.38 eV without RPBE)", "signs": "differ, but only by RPBE's"}, "mean_of_all_copies_eV": {"rev-vdW-DF2": -2.25, "r²SCAN+rVV10": -2.31, "optB88-vdW": -2.17, "RPBE": -1.44}, "in_rev-vdW-DF2": {"copies_by_their_bonds": {"N to 3 Rh": 12, "N to 1 Rh": 1}, "bonds_to_the_slab_Å": {"N–Rh": "1.79 to 2.13"}, "to_the_nearest_other_copy_Å": "2.82 to 2.84", "mean_bader_charge_e": -0.36, "work_function_eV": 6.34, "largest_move_of_a_slab_atom_Å": 0.25, "the_last_copy_is_bonded": "N to 3 Rh", "the_last_copy's_wavenumbers_cm-1": "194 208 340 490 511 1534", "structure_Å": "N 6.62 0.84 1.53; O 6.61 0.85 2.72; N 2.68 4.78 1.51; O 2.68 4.80 2.70; N 1.24 2.29 1.51; O 1.22 2.28 2.70; N 8.08 3.28 1.47; O 8.08 3.31 2.66; N -0.14 7.70 1.47; O -0.18 7.69 2.67; N -0.16 4.76 1.47; O -0.18 4.77 2.66; N 2.69 7.66 1.52; O 2.69 7.64 2.72; N 9.53 0.84 1.53; O 9.55 0.85 2.72; N 5.52 7.71 1.48; O 5.54 7.69 2.68; N -2.71 6.23 2.04; O -2.83 6.32 3.17; N 4.13 2.28 1.51; O 4.14 2.28 2.70; N 5.52 4.75 1.47; O 5.54 4.75 2.67; N -2.70 9.18 1.47; O -2.70 9.17 2.67"}}, {"copies": 14, "per_nm²": 13.9, "each_further_copy_eV": {"rev-vdW-DF2": 0.18, "r²SCAN+rVV10": 0.01, "optB88-vdW": 0.39, "RPBE": 1.79, "signs": "too near zero to tell"}, "mean_of_all_copies_eV": {"rev-vdW-DF2": -2.07, "r²SCAN+rVV10": -2.14, "optB88-vdW": -1.99, "RPBE": -1.21}, "in_rev-vdW-DF2": {"copies_by_their_bonds": {"N to 3 Rh": 14}, "bonds_to_the_slab_Å": {"N–Rh": "1.98 to 2.12"}, "to_the_nearest_other_copy_Å": "2.61 to 2.89", "mean_bader_charge_e": -0.37, "work_function_eV": 6.48, "largest_move_of_a_slab_atom_Å": 0.18, "the_last_copy's_wavenumbers_cm-1": "210 264 347 495 576 1555", "structure_Å": "N 2.87 3.21 1.49; O 2.88 3.22 2.69; N 0.00 3.13 1.51; O 0.00 3.13 2.70; N 0.00 7.78 1.50; O 0.00 7.78 2.70; N -1.43 5.45 1.50; O -1.43 5.44 2.69; N 5.38 4.67 1.48; O 5.38 4.67 2.67; N 5.39 7.58 1.49; O 5.39 7.57 2.69; N -2.74 7.71 1.50; O -2.74 7.71 2.69; N 4.08 0.85 1.50; O 4.08 0.85 2.69; N 9.41 0.77 1.51; O 9.42 0.77 2.70; N 7.91 3.22 1.49; O 7.90 3.22 2.69; N 6.69 0.85 1.50; O 6.70 0.85 2.69; N 1.36 0.77 1.51; O 1.36 0.77 2.70; N 2.73 7.71 1.50; O 2.74 7.71 2.69; N 1.43 5.45 1.50; O 1.43 5.44 2.69"}}, {"copies": 16, "per_nm²": 15.9, "each_further_copy_eV": {"rev-vdW-DF2": -0.64, "r²SCAN+rVV10": -0.75, "optB88-vdW": -0.49, "RPBE": 0.7, "range": "1.45 eV, 225% of their mean size (0.26 eV without RPBE)", "signs": "differ, but only by RPBE's"}, "mean_of_all_copies_eV": {"rev-vdW-DF2": -1.89, "r²SCAN+rVV10": -1.97, "optB88-vdW": -1.8, "RPBE": -0.97}, "in_rev-vdW-DF2": {"copies_by_their_bonds": {"N to 3 Rh": 16}, "bonds_to_the_slab_Å": {"N–Rh": "2.05"}, "to_the_nearest_other_copy_Å": "2.69", "mean_bader_charge_e": -0.36, "work_function_eV": 6.51, "largest_move_of_a_slab_atom_Å": 0.15, "the_last_copy's_wavenumbers_cm-1": "257 257 351 569 570 1557", "structure_Å": "N -0.01 3.11 1.49; O 0.00 3.11 2.68; N 4.04 5.45 1.49; O 4.04 5.45 2.68; N 1.34 5.45 1.49; O 1.34 5.45 2.68; N -2.70 7.78 1.49; O -2.70 7.78 2.68; N 6.73 0.78 1.49; O 6.73 0.78 2.68; N 9.43 0.78 1.49; O 9.43 0.78 2.68; N 6.73 5.45 1.49; O 6.73 5.45 2.68; N -1.35 5.45 1.49; O -1.35 5.45 2.68; N 5.38 7.78 1.49; O 5.39 7.78 2.68; N 8.08 3.11 1.49; O 8.08 3.11 2.68; N -0.01 7.78 1.49; O 0.00 7.78 2.68; N 2.69 7.78 1.49; O 2.69 7.78 2.68; N 2.69 3.11 1.49; O 2.69 3.11 2.68; N 5.38 3.11 1.49; O 5.39 3.11 2.68; N 4.04 0.78 1.49; O 4.04 0.78 2.68; N 1.34 0.78 1.49; O 1.34 0.78 2.68"}}], "denser_layers": "With 17 copies PET-MAD's relaxations left no such layer: a copy rose out of contact with the slab (28 starts); two copies came within bonding distance (4 starts). DFT didn't try that count. So the last row is where the search ended, and a real layer may saturate before or after it.", "unevenness": "In rev-vdW-DF2 these counts lie above patches of a thinner and a denser layer: 14 (0.54 eV a cell). Either the copies gather into islands, or the cell or the search missed a lower arrangement.", "whether_the_methods_agree_on_further_copies": {"margin_eV": 0.05, "on_each_member's_sign": {"agree": 6, "disagree": 2, "too_close_to_tell": 1}, "on_each_pair's_order": {"agree": 33, "disagree": 0, "too_close_to_tell": 3}}, "run_times": ["a search for a fragment's layers with the learned potential PET-MAD (104 atoms): 1,277 s on 16 vCPUs (AMD EPYC).", "anneals by molecular dynamics, and relaxations with a learned potential, and not DFT, 9 runs (66 to 96 atoms): 68 to 126 s each on one shared H100.", "relaxations with a learned potential, and not DFT, 9 runs (66 to 96 atoms): 1 to 3 s each on one shared H100.", "rev-vdW-DF2 relaxation of a slab in our DFT code, 33 runs (64 to 96 atoms): 27 to 74 s each on 16 vCPUs (AMD EPYC).", "rev-vdW-DF2 single point on a slab in our DFT code, with a search for lower electronic states, 11 runs (64 to 96 atoms): 21 to 382 s each on 16 vCPUs (AMD EPYC).", "r²SCAN+rVV10 single point on a slab in our DFT code, with a search for lower electronic states, 10 runs (64 to 96 atoms): 103 to 140 s each on 16 vCPUs (AMD EPYC).", "optB88-vdW single point on a slab in our DFT code, with a search for lower electronic states, 10 runs (64 to 96 atoms): 32 to 47 s each on 16 vCPUs (AMD EPYC).", "RPBE single point on a slab in our DFT code, with a search for lower electronic states, 10 runs (64 to 96 atoms): 26 to 49 s each on 16 vCPUs (AMD EPYC).", "rev-vdW-DF2 force constants of an adsorbate by finite differences in our DFT code, 9 runs (66 to 96 atoms): 121 to 162 s each on 16 vCPUs (AMD EPYC)."]}